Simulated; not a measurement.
{"formula": "MgAg6Al3", "space_group": "P2_1/m", "property": "electric field gradients and quadrupole couplings", "method": {"name": "r²SCAN", "program": "dft", "known_error": "In our tests on 74 crystals, 83 quadrupole couplings of various elements lay typically 10% from the measured ones, and within 25% four times in five, though small ones can be far off."}, "notes": ["The gradients are for atoms at rest. Vzz is the tensor's principal value of largest size. A coupling is the size of eQVzz/h, for the isotope's tabulated quadrupole moment Q (Stone, IAEA, INDC(NDS)-0833, 2021). A site's number counts its element's sites in the structure's order."], "caution": "Some of these results are doubtful; see the notes after them.", "values": {"sites": {"Mg": {"Vzz_1e21_V_per_m2": -0.51, "asymmetry": 0.72, "isotope": "25Mg", "quadrupole_coupling_size_MHz": 2.46, "highest_NQR_line_MHz": 0.681}, "Ag1": {"Vzz_1e21_V_per_m2": 2.44, "asymmetry": 0.54}, "Ag2": {"Vzz_1e21_V_per_m2": -1.75, "asymmetry": 0.97}, "Ag3": {"Vzz_1e21_V_per_m2": 2.79, "asymmetry": 0.34}, "Ag4": {"Vzz_1e21_V_per_m2": 2.45, "asymmetry": 0.61}, "Ag5": {"Vzz_1e21_V_per_m2": -0.97, "asymmetry": 0.47}, "Ag6": {"Vzz_1e21_V_per_m2": 1.63, "asymmetry": 0.41}, "Al1": {"Vzz_1e21_V_per_m2": -0.66, "asymmetry": 0.23, "Vzz_axis": "at 42° to its shortest bond (to Ag)", "isotope": "27Al", "quadrupole_coupling_size_MHz": 2.35, "highest_NQR_line_MHz": 0.697}, "Al2": {"Vzz_1e21_V_per_m2": 0.47, "asymmetry": 0.03, "Vzz_axis": "at 81° to its shortest bond (to Ag)", "isotope": "27Al", "quadrupole_coupling_size_MHz": 1.65, "highest_NQR_line_MHz": 0.495}, "Al3": {"Vzz_1e21_V_per_m2": -0.31, "asymmetry": 0.42, "Vzz_axis": "at 28° to its shortest bond (to Ag)", "isotope": "27Al", "quadrupole_coupling_size_MHz": 1.1, "highest_NQR_line_MHz": 0.321}}}, "structure": {"cell": {"a": 8.533, "b": 4.263, "c": 9.221, "beta": 96.05}, "sites": [["Mg", "2e", 0.06, 0.25, 0.3959], ["Ag", "2e", 0.1565, 0.25, 0.7115], ["Ag", "2e", 0.3769, 0.25, 0.3048], ["Ag", "2e", 0.5331, 0.25, 0.8997], ["Ag", "2e", 0.7372, 0.25, 0.4836], ["Ag", "2e", 0.8374, 0.25, 0.7897], ["Ag", "2e", 0.948, 0.25, 0.0935], ["Al", "2e", 0.2462, 0.25, 0.0156], ["Al", "2e", 0.4465, 0.25, 0.6022], ["Al", "2e", 0.6612, 0.25, 0.1879]], "relaxed_in": "r²SCAN", "starting_structure": "a calculated one from the Alexandria database"}, "ground_state": {"method": "r²SCAN", "program": "dft", "energy_above_hull_meV_per_atom": 27, "magnetic_order": "none"}, "notes_on_the_results": {"notes": ["At Al1, a coarser mesh of k-points changes the gradient by 10%.", "At Al3, a coarser mesh of k-points changes the gradient by 11%.", "By Löwdin's projections, Al1's p orbital along the axis of Vzz holds 0.96 electrons, and the two across it 0.90 each on average; Al2's p orbital along the axis of Vzz holds 0.85 electrons, and the two across it 0.94 each on average; Al3's p orbital along the axis of Vzz holds 0.96 electrons, and the two across it 0.85 each on average. These counts move charge from anions to cations, so they compare only between sites with like neighbours, and to about 0.03 electron. In our tests an imbalance of under 0.2 electron followed the gradient poorly.", "At Mg, Ag1, Ag2, Ag3, Ag4, Ag5 and Ag6, a coarser mesh of k-points may change the gradient by up to a quarter, or by 0.04 × 10²¹ V/m² where it is small.", "Where the asymmetry is near 1, Vzz's sign and axis say little."]}, "run_times": {"this_property": ["r²SCAN single point with electric field gradients, 2 runs (20 atoms): 36 s (560 k-points) and 36 s (300 k-points) on 16 vCPUs.", "r²SCAN single point (20 atoms, 252 k-points): 18 s on 16 vCPUs (AMD EPYC).", "Together these used 24 vCPU-minutes."]}}